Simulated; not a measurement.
{"formula": "CaPdGa6", "space_group": "P4/mmm", "property": "plasma frequency and Fermi velocity", "method": {"name": "r²SCAN", "program": "The DFT code and BoltzTraP2 26.3.1", "known_error": "In our tests on 28 metals, its plasma frequencies missed the measured ones by 13% in the median and were mostly too high, most of all in the magnets Fe and FeSn, at 1.7 and 2.6 times the measured."}, "notes": ["BoltzTraP2 interpolated the bands from 324 irreducible k-points. The sums over the Fermi surface are at 300 K, without spin–orbit coupling. The plasma frequency is Drude's, unscreened. All electrons are taken to have one mean free path λ, which isn't calculated. Correlations that make electrons heavier are left out."], "values": {"plasma_frequency_eV": 6.01, "rms_fermi_velocity_1e5_m_per_s": 10.1, "resistivity_times_mean_free_path_1e-16_ohm_m2": 14.2, "lowest_plasma_frequency_eV": 4.21, "highest_plasma_frequency_eV": 6.72, "resistivity_times_mean_free_path_along_best_axis_1e-16_ohm_m2": 11.3, "resistivity_times_mean_free_path_along_worst_axis_1e-16_ohm_m2": 28.8}, "structure": {"cell": {"a": 4.31, "c": 8.085}, "sites": [["Ca", "1a", 0, 0, 0], ["Pd", "1b", 0, 0, 0.5], ["Ga", "2h", 0.5, 0.5, 0.1499], ["Ga", "4i", 0, 0.5, 0.3286]], "relaxed_in": "r²SCAN", "starting_structure": "a calculated one from the Open Quantum Materials Database"}, "ground_state": {"method": "r²SCAN", "program": "dft", "energy_above_hull_meV_per_atom": 0, "magnetic_order": "none"}, "notes_on_the_results": {"notes": ["The plasma frequency is 6.72 eV in the ab plane and 4.21 along c, with a root mean square of 6.01. On their own k-mesh, these sums have 0.26 states per eV and atom at the Fermi level.", "The resistivity times λ is 11.3 × 10⁻¹⁶ Ω m² in the ab plane and 28.8 along c, with a harmonic mean of 14.2."]}, "run_times": {"this_property": ["r²SCAN single point with band energies, 2 runs (8 atoms, 294 k-points): 12 s (bands at 60 k-points) and 23 s (bands at 140 k-points) on 4 vCPUs (AMD EPYC).", "r²SCAN single point with band energies, 3 runs (8 atoms, 294 k-points): from 12 s (bands at 324 k-points) to 16 s (bands at 320 k-points) on 16 vCPUs (AMD EPYC), summing to 43 s.", "BoltzTraP2, band interpolation and Boltzmann transport, 3 runs (8 atoms, 3 bands): from 10 s (140 irreducible k-points) to 11 s (324 irreducible k-points) on 4 vCPUs (AMD EPYC), summing to 32 s.", "Together these used 16 vCPU-minutes."]}}